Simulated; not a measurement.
{"formula": "TlPTeO5", "space_group": "P-1", "property": "electric field gradients and quadrupole couplings", "method": {"name": "r²SCAN", "program": "dft", "known_error": "In our tests on 74 crystals, 83 quadrupole couplings of various elements lay typically 10% from the measured ones, and within 25% four times in five, though small ones can be far off."}, "notes": ["The gradients are for atoms at rest. Vzz is the tensor's principal value of largest size. A coupling is the size of eQVzz/h, for the isotope's tabulated quadrupole moment Q (Stone, IAEA, INDC(NDS)-0833, 2021). A site's number counts its element's sites in the structure's order.", "Spin–orbit coupling is left out, which can move the gradients at and beside Tl and Te. In our tests it moved some heavy elements' by next to nothing, and Bi's in Bi₂Se₃ by over half.", "We haven't compared a gradient at Tl with measurement, so the known error doesn't cover it.", "The remaining notes are on the crystal's structure and ground state.", "The gap in r²SCAN is typically 20 to 30% too narrow, by our tests."], "values": {"sites": {"Tl": {"Vzz_1e21_V_per_m2": 10.5, "asymmetry": 0.07}, "P": {"Vzz_1e21_V_per_m2": -3.14, "asymmetry": 0.39}, "Te": {"Vzz_1e21_V_per_m2": -59.6, "asymmetry": 0.25}, "O1": {"Vzz_1e21_V_per_m2": 11.5, "asymmetry": 0.29, "Vzz_axis": "at 13° to its shortest bond (to P)", "isotope": "17O", "quadrupole_coupling_size_MHz": 7.09, "highest_NQR_line_MHz": 2.09}, "O2": {"Vzz_1e21_V_per_m2": 7.89, "asymmetry": 0.14, "Vzz_axis": "towards a neighbouring P", "isotope": "17O", "quadrupole_coupling_size_MHz": 4.88, "highest_NQR_line_MHz": 1.46}, "O3": {"Vzz_1e21_V_per_m2": 11.0, "asymmetry": 0.39, "Vzz_axis": "at 18° to its shortest bond (to P)", "isotope": "17O", "quadrupole_coupling_size_MHz": 6.82, "highest_NQR_line_MHz": 1.99}, "O4": {"Vzz_1e21_V_per_m2": 10.5, "asymmetry": 0.65, "Vzz_axis": "at 25° to its shortest bond (to P)", "isotope": "17O", "quadrupole_coupling_size_MHz": 6.52, "highest_NQR_line_MHz": 1.83}, "O5": {"Vzz_1e21_V_per_m2": 11.9, "asymmetry": 0.62, "Vzz_axis": "at 18° to its shortest bond (to Te)", "isotope": "17O", "quadrupole_coupling_size_MHz": 7.34, "highest_NQR_line_MHz": 2.07}}}, "structure": {"cell": {"a": 6.541, "b": 6.898, "c": 7.413, "alpha": 115.97, "beta": 101.5, "gamma": 106.4}, "sites": [["Tl", "2i", 0.1489, 0.3199, 0.332], ["P", "2i", 0.1453, 0.3304, 0.8179], ["Te", "2i", 0.433, 0.8506, 0.245], ["O", "2i", 0.0912, 0.8155, 0.1949], ["O", "2i", 0.1424, 0.4873, 0.7274], ["O", "2i", 0.2366, 0.1434, 0.7039], ["O", "2i", 0.3037, 0.4838, 0.0655], ["O", "2i", 0.4343, 0.8003, 0.4775]], "relaxed_in": "r²SCAN", "starting_structure": "a guess, made by putting other elements into another crystal's structure, and relaxing or resizing it with learned potentials"}, "ground_state": {"method": "r²SCAN", "program": "dft", "energy_above_hull_meV_per_atom": 0, "magnetic_order": "none"}, "notes_on_the_results": {"notes": ["By Löwdin's projections, O1's p orbital along the axis of Vzz holds 1.51 electrons, and the two across it 1.80 each on average; O3's p orbital along the axis of Vzz holds 1.50 electrons, and the two across it 1.79 each on average; O5's p orbital along the axis of Vzz holds 1.45 electrons, and the two across it 1.77 each on average. These counts move charge from anions to cations, so they compare only between sites with like neighbours, and to about 0.03 electron. In our tests such counts followed large changes of a gradient, but not always those of about 10%."]}, "run_times": {"this_property": ["r²SCAN single point with electric field gradients (16 atoms, 150 k-points): 10 s on 16 vCPUs (AMD EPYC).", "r²SCAN single point (16 atoms, 150 k-points): 12 s on 16 vCPUs (AMD EPYC).", "Together these used 5.9 vCPU-minutes."]}}